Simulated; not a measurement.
{"series": "Responses to fields and strains: AlN with 4 In on cation sites and 4 X on cation sites, in a cell of 48 formula units, stress-free", "what_changes": "the element X", "about": "These values are gathered from the members' own records, and the series may have further members that aren't given here. A pair of members is compared in the methods that have both. The methods disagree on it if two put it in opposite orders, each by more than any stated margin, and it's otherwise too close to tell if one is within that margin. Signs are counted likewise. A percentage is null where the mean size is within the margin. Agreement between methods doesn't show that they're right.", "quantities": [{"quantity": "the wurtzite phase's static permittivity along c", "methods_and_checks": ["DFT, for one domain at 0 K, from structures that the learned potential PET-MAD proposed. Each functional has its own relaxations. Against measurements, the static permittivity of stress-free cells in r²SCAN+rVV10 had errors of −35 to +15% (9 values) in AlN and its alloys."], "members": [{"member": "Y", "r²SCAN+rVV10": 10.44, "r²SCAN": 10.48, "PBEsol": 11.14, "LDA": 10.84, "HSE06": 10.37}, {"member": "La", "r²SCAN+rVV10": 11.47, "r²SCAN": 11.51, "PBEsol": 12.23, "LDA": 11.94, "HSE06": 11.26}, {"member": "Lu", "r²SCAN+rVV10": 10.17, "r²SCAN": 10.21, "PBEsol": 10.85, "LDA": 10.55, "HSE06": 10.13}, {"member": "Gd", "r²SCAN+rVV10": 10.5, "r²SCAN": 10.54, "PBEsol": 11.19, "LDA": 10.9, "HSE06": 10.42}], "agreement": {"margin": 0.05, "all methods": {"on_each_member's_sign": {"agree": 4, "disagree": 0}, "on_each_pair's_order": {"agree": 5, "disagree": 0, "too_close_to_tell": 1}}, "r²SCAN against r²SCAN+rVV10": {"on_each_member's_sign": {"agree": 4, "disagree": 0}, "on_each_pair's_order": {"agree": 6, "disagree": 0}, "mean_difference": 0.04, "mean_absolute_difference_as_percent_of_the_mean_size": 0.4, "mean_absolute_difference_in_changes_between_members_as_percent_of_their_mean_size": 0.0}, "PBEsol against r²SCAN+rVV10": {"on_each_member's_sign": {"agree": 4, "disagree": 0}, "on_each_pair's_order": {"agree": 5, "disagree": 0, "too_close_to_tell": 1}, "mean_difference": 0.708, "mean_absolute_difference_as_percent_of_the_mean_size": 6.6, "mean_absolute_difference_in_changes_between_members_as_percent_of_their_mean_size": 6.3}, "LDA against r²SCAN+rVV10": {"on_each_member's_sign": {"agree": 4, "disagree": 0}, "on_each_pair's_order": {"agree": 6, "disagree": 0}, "mean_difference": 0.413, "mean_absolute_difference_as_percent_of_the_mean_size": 3.9, "mean_absolute_difference_in_changes_between_members_as_percent_of_their_mean_size": 6.8}, "HSE06 against r²SCAN+rVV10": {"on_each_member's_sign": {"agree": 4, "disagree": 0}, "on_each_pair's_order": {"agree": 5, "disagree": 0, "too_close_to_tell": 1}, "mean_difference": -0.1, "mean_absolute_difference_as_percent_of_the_mean_size": 0.9, "mean_absolute_difference_in_changes_between_members_as_percent_of_their_mean_size": 13.1}}}, {"quantity": "the wurtzite phase's e33, in C/m²", "methods_and_checks": ["DFT, for one domain at 0 K, from structures that the learned potential PET-MAD proposed. Each functional has its own relaxations. Against measurements, the constants e of stress-free cells in r²SCAN+rVV10 had errors of −13 to +24% (14 values) in AlN and its alloys."], "members": [{"member": "Y", "r²SCAN+rVV10": 1.55, "r²SCAN": 1.5, "PBEsol": 1.61, "LDA": 1.67, "HSE06": 1.56}, {"member": "La", "r²SCAN+rVV10": 1.46, "r²SCAN": 1.41, "PBEsol": 1.53, "LDA": 1.6, "HSE06": 1.44}, {"member": "Lu", "r²SCAN+rVV10": 1.56, "r²SCAN": 1.51, "PBEsol": 1.61, "LDA": 1.67, "HSE06": 1.57}, {"member": "Gd", "r²SCAN+rVV10": 1.48, "r²SCAN": 1.43, "PBEsol": 1.54, "LDA": 1.6, "HSE06": 1.49}], "agreement": {"margin": 0.015, "all methods": {"on_each_member's_sign": {"agree": 4, "disagree": 0}, "on_each_pair's_order": {"agree": 4, "disagree": 0, "too_close_to_tell": 2}}, "r²SCAN against r²SCAN+rVV10": {"on_each_member's_sign": {"agree": 4, "disagree": 0}, "on_each_pair's_order": {"agree": 5, "disagree": 0, "too_close_to_tell": 1}, "mean_difference": -0.05, "mean_absolute_difference_as_percent_of_the_mean_size": 3.3, "mean_absolute_difference_in_changes_between_members_as_percent_of_their_mean_size": 0.0}, "PBEsol against r²SCAN+rVV10": {"on_each_member's_sign": {"agree": 4, "disagree": 0}, "on_each_pair's_order": {"agree": 4, "disagree": 0, "too_close_to_tell": 2}, "mean_difference": 0.06, "mean_absolute_difference_as_percent_of_the_mean_size": 4.0, "mean_absolute_difference_in_changes_between_members_as_percent_of_their_mean_size": 16.2}, "LDA against r²SCAN+rVV10": {"on_each_member's_sign": {"agree": 4, "disagree": 0}, "on_each_pair's_order": {"agree": 4, "disagree": 0, "too_close_to_tell": 2}, "mean_difference": 0.122, "mean_absolute_difference_as_percent_of_the_mean_size": 8.1, "mean_absolute_difference_in_changes_between_members_as_percent_of_their_mean_size": 24.3}, "HSE06 against r²SCAN+rVV10": {"on_each_member's_sign": {"agree": 4, "disagree": 0}, "on_each_pair's_order": {"agree": 5, "disagree": 0, "too_close_to_tell": 1}, "mean_difference": 0.0025, "mean_absolute_difference_as_percent_of_the_mean_size": 0.8, "mean_absolute_difference_in_changes_between_members_as_percent_of_their_mean_size": 24.3}}}, {"quantity": "the wurtzite phase's d33 with its plane clamped, in pm/V", "methods_and_checks": ["DFT, for one domain at 0 K, from structures that the learned potential PET-MAD proposed. Each functional has its own relaxations. Against measurements, the constants d of stress-free cells in r²SCAN+rVV10 had errors of −22 to +28% (9 values) in AlN and its alloys."], "members": [{"member": "Y", "r²SCAN+rVV10": 4.77, "r²SCAN": 4.63, "PBEsol": 5.34, "LDA": 5.28, "HSE06": 4.83}, {"member": "La", "r²SCAN+rVV10": 4.51, "r²SCAN": 4.36, "PBEsol": 5.1, "LDA": 5.09, "HSE06": 4.47}, {"member": "Lu", "r²SCAN+rVV10": 4.75, "r²SCAN": 4.61, "PBEsol": 5.28, "LDA": 5.23, "HSE06": 4.82}, {"member": "Gd", "r²SCAN+rVV10": 4.5, "r²SCAN": 4.36, "PBEsol": 5.04, "LDA": 4.99, "HSE06": 4.55}], "agreement": {"margin": 0.05, "all methods": {"on_each_member's_sign": {"agree": 4, "disagree": 0}, "on_each_pair's_order": {"agree": 4, "disagree": 1, "too_close_to_tell": 1}}, "r²SCAN against r²SCAN+rVV10": {"on_each_member's_sign": {"agree": 4, "disagree": 0}, "on_each_pair's_order": {"agree": 4, "disagree": 0, "too_close_to_tell": 2}, "mean_difference": -0.142, "mean_absolute_difference_as_percent_of_the_mean_size": 3.1, "mean_absolute_difference_in_changes_between_members_as_percent_of_their_mean_size": 2.9}, "PBEsol against r²SCAN+rVV10": {"on_each_member's_sign": {"agree": 4, "disagree": 0}, "on_each_pair's_order": {"agree": 4, "disagree": 0, "too_close_to_tell": 2}, "mean_difference": 0.558, "mean_absolute_difference_as_percent_of_the_mean_size": 12.0, "mean_absolute_difference_in_changes_between_members_as_percent_of_their_mean_size": 20.0}, "LDA against r²SCAN+rVV10": {"on_each_member's_sign": {"agree": 4, "disagree": 0}, "on_each_pair's_order": {"agree": 4, "disagree": 0, "too_close_to_tell": 2}, "mean_difference": 0.515, "mean_absolute_difference_as_percent_of_the_mean_size": 11.1, "mean_absolute_difference_in_changes_between_members_as_percent_of_their_mean_size": 30.5}, "HSE06 against r²SCAN+rVV10": {"on_each_member's_sign": {"agree": 4, "disagree": 0}, "on_each_pair's_order": {"agree": 4, "disagree": 0, "too_close_to_tell": 2}, "mean_difference": 0.035, "mean_absolute_difference_as_percent_of_the_mean_size": 1.2, "mean_absolute_difference_in_changes_between_members_as_percent_of_their_mean_size": 32.4}}}, {"quantity": "the wurtzite phase's thickness coupling kt², in %", "methods_and_checks": ["DFT, for one domain at 0 K, from structures that the learned potential PET-MAD proposed. Each functional has its own relaxations. Against measurements, the coupling of stress-free cells in r²SCAN+rVV10 had errors of −4 to +94% (7 values) in AlN and its alloys."], "members": [{"member": "Y", "r²SCAN+rVV10": 7.4, "r²SCAN": 7.0, "PBEsol": 8.0, "LDA": 8.4, "HSE06": 7.6}, {"member": "La", "r²SCAN+rVV10": 6.1, "r²SCAN": 5.7, "PBEsol": 6.7, "LDA": 7.1, "HSE06": 6.1}, {"member": "Lu", "r²SCAN+rVV10": 7.6, "r²SCAN": 7.1, "PBEsol": 8.1, "LDA": 8.6, "HSE06": 7.8}, {"member": "Gd", "r²SCAN+rVV10": 6.7, "r²SCAN": 6.3, "PBEsol": 7.3, "LDA": 7.6, "HSE06": 6.8}], "agreement": {"margin": 0.15, "all methods": {"on_each_member's_sign": {"agree": 4, "disagree": 0}, "on_each_pair's_order": {"agree": 5, "disagree": 0, "too_close_to_tell": 1}}, "r²SCAN against r²SCAN+rVV10": {"on_each_member's_sign": {"agree": 4, "disagree": 0}, "on_each_pair's_order": {"agree": 5, "disagree": 0, "too_close_to_tell": 1}, "mean_difference": -0.425, "mean_absolute_difference_as_percent_of_the_mean_size": 6.1, "mean_absolute_difference_in_changes_between_members_as_percent_of_their_mean_size": 5.8}, "PBEsol against r²SCAN+rVV10": {"on_each_member's_sign": {"agree": 4, "disagree": 0}, "on_each_pair's_order": {"agree": 5, "disagree": 0, "too_close_to_tell": 1}, "mean_difference": 0.575, "mean_absolute_difference_as_percent_of_the_mean_size": 8.3, "mean_absolute_difference_in_changes_between_members_as_percent_of_their_mean_size": 5.8}, "LDA against r²SCAN+rVV10": {"on_each_member's_sign": {"agree": 4, "disagree": 0}, "on_each_pair's_order": {"agree": 6, "disagree": 0}, "mean_difference": 0.975, "mean_absolute_difference_as_percent_of_the_mean_size": 14.0, "mean_absolute_difference_in_changes_between_members_as_percent_of_their_mean_size": 5.8}, "HSE06 against r²SCAN+rVV10": {"on_each_member's_sign": {"agree": 4, "disagree": 0}, "on_each_pair's_order": {"agree": 6, "disagree": 0}, "mean_difference": 0.125, "mean_absolute_difference_as_percent_of_the_mean_size": 1.8, "mean_absolute_difference_in_changes_between_members_as_percent_of_their_mean_size": 13.5}}}, {"quantity": "the wurtzite phase's C33, in GPa", "methods_and_checks": ["DFT, for one domain at 0 K, from structures that the learned potential PET-MAD proposed. Each functional has its own relaxations. Against measurements, the stiffness of stress-free cells in r²SCAN+rVV10 had errors of −16 to +14% (19 values) in AlN and its alloys."], "members": [{"member": "Y", "r²SCAN+rVV10": 326.0, "r²SCAN": 325.0, "PBEsol": 302.0, "LDA": 317.0, "HSE06": 324.0}, {"member": "La", "r²SCAN+rVV10": 324.0, "r²SCAN": 323.0, "PBEsol": 300.0, "LDA": 315.0, "HSE06": 323.0}, {"member": "Lu", "r²SCAN+rVV10": 329.0, "r²SCAN": 328.0, "PBEsol": 305.0, "LDA": 320.0, "HSE06": 326.0}, {"member": "Gd", "r²SCAN+rVV10": 329.0, "r²SCAN": 328.0, "PBEsol": 305.0, "LDA": 320.0, "HSE06": 326.0}], "agreement": {"margin": 1.5, "all methods": {"on_each_member's_sign": {"agree": 4, "disagree": 0}, "on_each_pair's_order": {"agree": 4, "disagree": 0, "too_close_to_tell": 2}}, "r²SCAN against r²SCAN+rVV10": {"on_each_member's_sign": {"agree": 4, "disagree": 0}, "on_each_pair's_order": {"agree": 5, "disagree": 0, "too_close_to_tell": 1}, "mean_difference": -1.0, "mean_absolute_difference_as_percent_of_the_mean_size": 0.3, "mean_absolute_difference_in_changes_between_members_as_percent_of_their_mean_size": 0.0}, "PBEsol against r²SCAN+rVV10": {"on_each_member's_sign": {"agree": 4, "disagree": 0}, "on_each_pair's_order": {"agree": 5, "disagree": 0, "too_close_to_tell": 1}, "mean_difference": -24.0, "mean_absolute_difference_as_percent_of_the_mean_size": 7.3, "mean_absolute_difference_in_changes_between_members_as_percent_of_their_mean_size": 0.0}, "LDA against r²SCAN+rVV10": {"on_each_member's_sign": {"agree": 4, "disagree": 0}, "on_each_pair's_order": {"agree": 5, "disagree": 0, "too_close_to_tell": 1}, "mean_difference": -9.0, "mean_absolute_difference_as_percent_of_the_mean_size": 2.8, "mean_absolute_difference_in_changes_between_members_as_percent_of_their_mean_size": 0.0}, "HSE06 against r²SCAN+rVV10": {"on_each_member's_sign": {"agree": 4, "disagree": 0}, "on_each_pair's_order": {"agree": 4, "disagree": 0, "too_close_to_tell": 2}, "mean_difference": -2.25, "mean_absolute_difference_as_percent_of_the_mean_size": 0.7, "mean_absolute_difference_in_changes_between_members_as_percent_of_their_mean_size": 38.9}}}]}